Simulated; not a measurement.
{"formula": "SrPtCu2", "space_group": "Pmmn", "property": "relaxed structure and formation energy", "method": {"name": "r²SCAN", "program": "our DFT code", "known_error": "On alloys and other crystals with few anions or none in our tests, it missed measured formation enthalpies by 0.05 eV per atom and volumes by 1.5% on average. Its competing phases and elements may have used any of our builds. Put on one zero, their energies agreed within 0.13 meV per atom in nine of ten, but about one magnetic run in fifty ended in another state."}, "notes": ["A learned potential took the relaxation's first steps, and DFT finished it. No distortion of lower symmetry was looked for, except any that an order of spins or orbitals brings, so the crystal may be unstable against one.", "The values with spin–orbit coupling rest on a further run, with no atom moved. All the others leave it out. In our tests on six compounds, our DFT code and VASP differed by 0.01 eV per atom on average in the coupling's effect on the formation energy.", "The hull is built from a list of measured and predicted phases of these elements, in the same method. Most of those were relaxed by a learned potential and then loosely by DFT, which in a few left the potential's cell as it was.", "In our tests the cohesive energies of 22 transition metals missed by 0.4 eV per atom on average, and a compound carries its elements' errors in proportion.", "The states at the Fermi level are averaged over about 0.1 eV.", "The formation energy is relative to fcc Sr (ferromagnetic in r²SCAN, unlike the real metal; the moments lower that metal by about 8 meV per Sr atom), fcc Pt and fcc Cu.", "Our list of phases has no other structure of this formula, so none was compared."], "structure": {"origin_choice": 2, "cell": {"a": 4.262, "b": 6.592, "c": 5.697}, "sites": [["Sr", "2a", 0.25, 0.25, 0.1096], ["Pt", "2b", 0.25, 0.75, 0.3243], ["Cu", "4e", 0.25, 0.057, 0.5963]], "relaxed_in": "r²SCAN", "before_relaxation": {"source": "a calculated one from the Alexandria database", "space_group": "Pmmn", "origin_choice": 2, "cell": {"a": 4.297, "b": 6.533, "c": 5.83}, "sites": [["Sr", "2a", 0.25, 0.25, 0.1109], ["Pt", "2b", 0.25, 0.75, 0.3116], ["Cu", "4e", 0.25, 0.0538, 0.6003]]}}, "values": {"formation_energy_eV_per_atom": -0.392, "energy_above_hull_meV_per_atom": 59, "cohesive_energy_eV_per_atom": 4.21, "band_gap_eV": 0.0, "states_at_fermi_level_per_eV_per_atom": 0.32, "unenhanced_sommerfeld_coefficient_mJ_per_K2_per_mol_of_atoms": 0.75, "density_g_per_cm3": 8.5, "volume_Å3_per_atom": 20.01, "magnetic_order": "none", "formation_energy_with_spin_orbit_eV_per_atom": -0.376, "band_gap_with_spin_orbit_eV": 0.0, "states_at_fermi_level_with_spin_orbit_per_eV_per_atom": 0.33, "dimensions_of_bonding": 3, "is_polar": false, "nearest_neighbours_Å": {"Cu–Cu": 2.51, "Pt–Cu": 2.52, "Sr–Cu": 3.05}, "neighbours": {"Sr": "8 Cu (2 at 3.05, 2 at 3.19 and 4 at 3.38 Å) and 4 Pt (2 at 3.26 and 2 at 3.52 Å)", "Pt": "6 Cu (4 at 2.52 and 2 at 2.55 Å) and 4 Sr (2 at 3.26 and 2 at 3.52 Å)", "Cu": "3 Cu (2 at 2.51 and 1 at 2.54 Å), 3 Pt (2 at 2.52 and 1 at 2.55 Å) and 4 Sr (1 at 3.05, 1 at 3.19 and 2 at 3.38 Å)"}, "lowest_mixture_of_other_formulas": [{"formula": "SrPt", "space_group": "P6_3/mmc", "share_of_atoms": 0.5, "formation_energy_eV_per_atom": -0.902, "structure_is_by_analogy": true}, {"formula": "Cu", "share_of_atoms": 0.5}], "energy_above_that_mixture_meV_per_atom": 59}, "notes_on_the_results": {"notes": ["No lower state came from starting with parallel spins."]}, "run_times": {"relaxation_and_ground_state": ["The learned potential PET-MAD, first guess at the structure, which DFT may not use (8 atoms): 11 s on 4 vCPUs (AMD EPYC).", "Our DFT code, r²SCAN single point, 5 runs (8 atoms): from 10 s (192 k-points, light settings) to 24 s (588 k-points) on 4 vCPUs (AMD EPYC), summing to 79 s.", "Our DFT code, r²SCAN relaxation, 2 runs (8 atoms, 5 steps): 10 s (240 k-points) and 16 s (588 k-points) on 16 vCPUs (AMD EPYC).", "Our DFT code, r²SCAN single point with band energies (8 atoms, 280 k-points, bands at 246 k-points): 11 s on 16 vCPUs (AMD EPYC).", "Our DFT code, r²SCAN single point with density of states (8 atoms, 128 k-points, 1,024-point k-mesh for the density of states): 18 s on 4 vCPUs (AMD EPYC).", "Our DFT code, r²SCAN+SOC single point with density of states (8 atoms, 128 k-points, 1,024-point k-mesh for the density of states): 24 s on 16 vCPUs (AMD EPYC).", "Together these used 23 vCPU-minutes."]}}